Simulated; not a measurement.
{"material": "amorphous ZrO₂", "defect": "C in place of Zr", "method": "These results are calculated by density functional theory, in the hybrid HSE06 unless a key names another functional. The film is modelled by 6 periodic cells, with no surface, which were chosen from 12 for a low energy and a wide gap. First the learned potential PET-MAD-S 1.6 quenched them from the melt at about 70 K/ps, with springs to keep hot anions from pairing. r²SCAN then aged each by keeping whichever of over 100 local disturbances lowered it, and r²SCAN+rVV10 relaxed it to zero stress. Plain r²SCAN then relaxed its atoms once more. Each site is a random Zr atom of a cell. The film only relaxes about the defect, and isn't melted or annealed with it, so an impurity that was there during growth may be bonded otherwise. Our plane-wave PAW DFT code relaxed each charge at fixed volume and spin, first in r²SCAN (500 eV) from distorted starts and from the neighbouring charges' structures, and then in HSE06 (450 eV) from the best of those, at Γ. Spin–orbit coupling and zero-point motion are left out. Charged cells have Kumagai and Oba's correction, and vertical levels that of Gake et al., both in our own code, with the film's dielectric constants from perturbation theory in r²SCAN, at Γ in one to three of its cells.", "known_error": "In our tests, mostly on vacancies, H and main-group guests in oxides and nitrides, a site's thermodynamic level in HSE06 moved by 0.05 eV in VASP at the same structures (root mean square), by 0.2 in a cell four times as large, and by 0.2 with 60% more starts, which moved a mean of six sites by 0.1. Most hardly moved, and a few by 1 eV or more. Those starts moved HSE06's vertical levels by 0.4 eV, and formation energies in both HSE06 and r²SCAN by 0.2, apart from two sites in Si₃N₄. Where we compared them, HSE06's gaps of such cells lay from about 1.5 eV under measured ones (SiO₂ and AlN) to about 1 over (Nb₂O₅), so whether a level near an edge is in a real film's gap isn't settled.", "check_against_measurements": "In HSE06, eleven vertical levels in amorphous oxides were 0.9 eV from measured absorption, photoemission and detrapping energies (root mean square), which misses our bar of 0.6, though an absorption also has the attraction that these leave out. The error in a change was 1.2 eV, against 2.1 for predicting none. HSE06's thermodynamic levels in two silicate glasses failed against redox potentials in melts: under 80% of pairs were in order, and changes were worse than predicting none. A melt compensates each charge and these cells don't, and the errors follow the defect's charge, by about 1 eV for each unit.", "definitions": "A level is the Fermi level at which two relaxed charges are equal in energy, whatever barrier lies between them. A vertical level keeps the atoms of its first charge, and has no attraction between electron and hole. Each method's edges are its own highest filled and lowest empty levels of the same cell with nothing added. They can be tail states, and they and the film's own traps can lie on the miscoordinated atoms that a fast quench leaves. U is the level at which a charge gains an electron less that at which it loses one. It is given only at sites where every carrier is on or beside the defect, and the spin on the C changes in both steps with no bond between anions made or broken, so its mean needn't be the difference of the mean levels. A carrier counts as spread if under about half of it lies in a sphere of 15 atoms' volume. So small a cell can't hold a shallow, hydrogen-like state. A state with no unpaired electron is spin-restricted. Each method has its own state of each charge, which is the lowest that it found, except that one with a spread carrier has to be 0.7 eV lower to count, and one with a carrier trapped elsewhere 0.5 eV. Charges that weren't tried can be lower, as the film itself can trap further carriers. A bond is any contact within 0.45 Å of the covalent radii's sum that no third atom bridges at over 80°. Formation energies have the Fermi level at the method's own valence edge, and exchange atoms with graphite and ω-Zr. They leave out what the glass itself gained, where undoing the defect shows a gain. If the C held all the change, its formal valence would be the charge plus 4. An atom's spin or share is that in its Voronoi cell.", "charges_tried": ["+1", "0", "−1", "−2"], "site": "2 of 6", "place_angstrom": [9.7, 1.86, 10.3], "bonds_of_the_Zr_that_was_there_in_r2scan": "O at 2.01, O at 2.07, O at 2.07, O at 2.17, O at 2.22, O at 2.29, O at 2.54 Å", "the_host_cells_atoms_by_number_of_bonds_in_r2scan": {"O": {"2": 3, "3": 43, "4": 26}, "Zr": {"5": 1, "6": 15, "7": 16, "8": 4}}, "structure_before_relaxing_made_from_the_r2scan_host": {"lattice_angstrom": [[10.861, 0.151, -0.11], [0.15, 10.76, 0.045], [-0.113, 0.045, 11.464]], "positions_angstrom": {"O1": [0.73, 4.31, 7.29], "O2": [6.19, 6.11, 2.67], "O3": [8.78, 1.59, 7.95], "O4": [4.35, 8.71, 2.46], "O5": [4.2, 3.57, 3.59], "O6": [9.13, 3.8, 9.23], "O7": [7.6, 9.47, 9.8], "O8": [1.07, 7.69, 3.89], "O9": [5.86, 8.81, 6.15], "O10": [7.68, 1.45, 10.52], "O11": [7.83, 4.8, 4.19], "O12": [6.76, 4.52, 10.33], "O13": [4.13, 9.44, 11.27], "O14": [4.54, 1.29, 11.32], "O15": [1.92, 7.58, 10.97], "O16": [0.41, 2.26, 9.18], "O17": [2.06, 2.89, 0.31], "O18": [6.11, 3.83, 1.19], "O19": [1.89, 5.22, 5.14], "O20": [6.24, 3.5, 5.52], "O21": [0.19, 0.56, 0.43], "O22": [4.6, 7.07, 7.99], "O23": [7.41, 7.14, 4.8], "O24": [0.77, 10.2, 3.79], "O25": [3.66, 10.44, 4.67], "O26": [0.07, 10.2, 6.84], "O27": [3.08, 10.4, 7.68], "O28": [3.69, 4.33, 6.91], "O29": [3.76, 1.9, 5.94], "O30": [10.2, -0.07, 9.42], "O31": [2.92, 2.02, 8.66], "O32": [1.68, 2.32, 4.25], "O33": [6.6, 6.89, 9.81], "O34": [0.8, 1.76, 6.66], "O35": [5.22, 6.02, 5.3], "O36": [10.17, 5.62, 4.28], "O37": [10.24, 1.79, 2.98], "O38": [8.07, 9.63, 7.39], "O39": [2.84, 6.3, 2.16], "O40": [9.06, 10.29, 1.9], "O41": [8.75, 6.04, 10.92], "O42": [6.71, 9.46, 3.83], "O43": [2.85, 5.44, 9.22], "O44": [2.15, 10.86, 10.16], "O45": [7.63, 2.49, 3.04], "O46": [9.8, 7.99, 6.16], "O47": [0.65, 5.04, 10.47], "O48": [8.58, 4.92, 1.79], "O49": [0.96, 8.74, 9.03], "O50": [7.55, 6.92, 7.42], "O51": [1.6, 6.89, 7.17], "O52": [6.26, 4.65, 7.89], "O53": [5.37, 1.07, 2.92], "O54": [9.03, 4.99, 6.86], "O55": [10.57, 6.73, 1.85], "O56": [10.1, 6.87, 8.51], "O57": [10.09, 3.06, 0.39], "O58": [6.09, 0.96, 6.67], "O59": [9.24, 8.35, 3.64], "O60": [0.41, 4.04, 2.4], "O61": [6.71, 10.44, 1.16], "O62": [7.72, 7.58, 1.28], "O63": [10.16, 8.82, 0.2], "O64": [8.83, 10.87, 4.72], "O65": [4.8, 6.33, 11.43], "O66": [9.67, 2.81, 5.3], "O67": [4.3, 3.73, 10.22], "O68": [3.55, 7.81, 4.91], "O69": [1.77, 8.99, 1.58], "O70": [2.76, 0.76, 2.15], "O71": [5.67, 1.89, 8.96], "O72": [5.43, 10.08, 8.53], "Zr73": [6.92, 5.76, 0.53], "Zr74": [5.48, 7.71, 4.08], "Zr75": [2.1, 3.29, 6.04], "Zr76": [3.45, 6.35, 6.39], "Zr77": [2.2, 3.52, 9.95], "Zr78": [5.98, 2.73, 10.94], "Zr79": [10.01, 8.99, 7.95], "Zr80": [4.66, 10.47, 6.44], "Zr81": [8.51, 6.56, 3.11], "Zr82": [-0.11, 6.03, 6.3], "Zr83": [7.44, 0.43, 2.96], "Zr84": [0.94, 1.93, 1.68], "Zr85": [8.24, 5.58, 8.99], "Zr86": [4.92, 5.52, 9.45], "Zr87": [8.14, 9.26, 0.3], "Zr88": [8.09, 9.03, 5.37], "Zr89": [9.41, 3.56, 3.41], "Zr90": [4.7, 10.61, 1.38], "Zr91": [6.38, 8.25, 8.31], "Zr92": [7.22, 0.53, 8.55], "Zr93": [1.25, 6.65, 9.27], "Zr94": [5.25, 2.88, 7.09], "Zr95": [7.05, 5.39, 6.02], "Zr96": [2.51, 9.1, 3.61], "Zr97": [10.63, 8.91, 2.32], "Zr98": [10.33, 5.08, 0.46], "Zr99": [10.6, 0.93, 4.9], "Zr100": [3.9, 0.38, 9.58], "Zr101": [9.94, 3.18, 7.4], "Zr102": [0.9, 9.53, 11.03], "Zr103": [3.56, 7.54, 0.77], "Zr104": [1.12, 0.43, 8.23], "Zr105": [6.09, 3.96, 3.24], "Zr106": [1.28, 5.77, 3.23], "Zr107": [3.61, 1.68, 3.81], "C108": [9.7, 1.86, 10.3]}}, "gap_in_hse06_ev": 5.35, "gap_in_r2scan_ev": 4.2, "levels": [{"charges": "+1/0", "above_valence_edge_in_hse06_ev": 1.48, "below_conduction_edge_in_hse06_ev": 3.87, "above_valence_edge_in_r2scan_ev": 0.81, "notes_on_hse06": ["Here a carrier lies mainly on the film's atoms beyond the defect's first neighbours at charge +1, in a trap that the film has anyway or that the defect made."]}, {"charges": "0/−1", "above_valence_edge_in_hse06_ev": 4.7, "below_conduction_edge_in_hse06_ev": 0.65, "above_valence_edge_in_r2scan_ev": 4.19, "notes_on_hse06": ["Here a carrier lies mainly on the film's atoms beyond the defect's first neighbours at charge −1, in a trap that the film has anyway or that the defect made."]}, {"charges": "−1/−2", "above_valence_edge_in_hse06_ev": 3.9, "below_conduction_edge_in_hse06_ev": 1.45, "above_valence_edge_in_r2scan_ev": 2.54, "notes_on_hse06": ["Here a carrier lies mainly on the film's atoms beyond the defect's first neighbours at charge −1, in a trap that the film has anyway or that the defect made."]}, {"charges": "0/−2", "above_valence_edge_in_hse06_ev": 4.3, "below_conduction_edge_in_hse06_ev": 1.05, "above_valence_edge_in_r2scan_ev": 3.37}], "vertical_levels": [{"from_charge": "−2", "to_charge": "−1", "above_valence_edge_in_hse06_ev": 1.02, "below_conduction_edge_in_hse06_ev": 4.33}], "states_in_hse06": [{"charge": "+1", "unpaired_electrons": 1, "carriers": "some trapped elsewhere in the film", "lowest_of_the_charges_tried_at_fermi_levels": "below 1.48 eV", "formation_energy_in_r2scan_ev": 7.17, "correction_included_in_hse06_ev": -0.17, "bonds_of_the_added_C": "O at 1.25, O at 1.28, O at 1.29 Å", "atoms_with_most_spin": [{"atom": "O26", "spin": 0.59, "from_the_added_atom_angstrom": 5.0, "bonds": "Zr at 2.19, Zr at 2.24, Zr at 2.43 Å"}, {"atom": "O30", "spin": 0.43, "from_the_added_atom_angstrom": 3.2, "bonds": "Zr at 2.19, Zr at 2.27, Zr at 2.36, Zr at 2.78 Å"}], "other_minima": [{"uncorrected_energy_over_this_in_hse06_ev": 0.22, "unpaired_electrons": 1}, {"uncorrected_energy_over_this_in_hse06_ev": 0.58, "unpaired_electrons": 1}, {"uncorrected_energy_over_this_in_hse06_ev": 0.75, "unpaired_electrons": 1}], "unpaired_electrons_tried_in_either_method": [1], "starts": {"HSE06": 4, "r²SCAN": 15}, "largest_force_ev_per_angstrom": 0.019, "relaxed_positions_of_atoms_that_moved_over_0.15_angstrom": {"O1": [0.51, 4.21, 7.38], "O2": [6.3, 6.03, 2.53], "O3": [7.76, 2.38, 7.62], "O7": [8.12, 9.26, 9.62], "O9": [5.54, 8.79, 6.25], "O10": [7.36, 1.25, 10.39], "O13": [3.81, 9.58, 11.34], "O16": [-0.01, 2.31, 9.53], "O19": [1.85, 5.17, 5.3], "O20": [6.2, 3.59, 5.37], "O21": [0.49, 0.19, 0.92], "O26": [-0.08, 10.1, 6.83], "O27": [3.02, 10.52, 7.9], "O29": [3.85, 1.91, 6.08], "O30": [9.63, 0.44, 8.33], "O31": [2.33, 2.32, 8.45], "O32": [1.72, 2.23, 4.57], "O34": [0.53, 1.7, 6.78], "O37": [10.36, 1.88, 2.96], "O38": [7.91, 9.63, 7.21], "O39": [2.77, 6.12, 2.14], "O42": [6.78, 9.56, 3.99], "O44": [2.02, 11.12, 10.2], "O49": [0.66, 9.03, 9.24], "O57": [10.03, 3.13, -0.14], "O61": [6.68, 10.28, 1.17], "O63": [10.33, 8.89, 0.18], "O64": [8.95, 10.93, 4.59], "O69": [1.92, 8.8, 1.72], "O70": [2.83, 0.82, 2.31], "O71": [5.31, 1.78, 8.93], "O72": [5.5, 10.02, 8.74], "Zr74": [5.46, 7.94, 4.35], "Zr75": [2.1, 3.18, 6.46], "Zr79": [9.7, 8.94, 8.11], "Zr80": [4.56, 10.56, 6.58], "Zr84": [1.1, 1.83, 1.71], "Zr85": [8.12, 5.65, 8.95], "Zr87": [8.28, 9.31, 0.23], "Zr88": [8.38, 9.09, 5.27], "Zr91": [6.29, 8.23, 8.19], "Zr94": [5.54, 2.87, 7.04], "Zr98": [10.36, 5.27, 0.54], "Zr99": [10.7, 1.04, 4.81], "Zr100": [3.88, 0.29, 9.74], "Zr101": [9.65, 3.02, 7.29], "Zr102": [1.26, 9.55, 11.25], "Zr103": [3.57, 7.4, 0.95], "Zr104": [0.95, 0.44, 8.34], "Zr107": [3.67, 1.75, 3.97], "C108": [9.97, 3.12, 10.08]}}, {"charge": "0", "unpaired_electrons": 0, "lowest_of_the_charges_tried_at_fermi_levels": "above 1.48 eV and below 4.30 eV", "formation_energy_in_r2scan_ev": 7.98, "bonds_of_the_added_C": "O at 1.25, O at 1.28, O at 1.31 Å", "other_minima": [{"uncorrected_energy_over_this_in_hse06_ev": 0.09, "unpaired_electrons": 0}], "unpaired_electrons_tried_in_either_method": [0], "starts": {"HSE06": 2, "r²SCAN": 12}, "largest_force_ev_per_angstrom": 0.028, "relaxed_positions_of_atoms_that_moved_over_0.15_angstrom": {"O3": [8.46, 1.83, 7.44], "O7": [7.79, 9.04, 9.61], "O9": [5.43, 8.75, 6.32], "O10": [7.43, 0.83, 10.59], "O13": [3.55, 9.61, 11.3], "O14": [4.59, 1.17, 11.2], "O15": [2.01, 7.49, 10.88], "O16": [0.12, 2.5, 9.52], "O17": [2.04, 2.66, 0.48], "O21": [0.48, 0.09, 0.85], "O22": [4.48, 6.99, 8.06], "O23": [7.48, 7.36, 4.85], "O24": [0.86, 10.39, 3.57], "O25": [3.83, 10.38, 4.7], "O26": [-0.08, 10.07, 6.23], "O27": [2.9, 10.32, 7.72], "O30": [9.64, -0.17, 8.66], "O31": [3.01, 2.08, 8.9], "O32": [1.73, 2.2, 4.33], "O34": [0.72, 1.64, 6.85], "O35": [5.28, 6.18, 5.35], "O36": [10.15, 5.78, 4.29], "O37": [10.24, 1.95, 2.87], "O38": [7.84, 9.59, 7.21], "O39": [2.74, 6.11, 2.11], "O40": [9.03, 10.44, 1.81], "O42": [6.82, 9.68, 4.15], "O44": [1.67, 10.88, 9.88], "O46": [9.79, 7.88, 6.4], "O47": [0.71, 5.02, 10.63], "O49": [0.62, 8.62, 9.02], "O50": [7.61, 7.02, 7.57], "O55": [10.58, 6.89, 1.8], "O56": [10.06, 6.58, 8.66], "O57": [10.02, 3.15, -0.15], "O59": [9.34, 8.49, 3.55], "O60": [0.31, 4.18, 2.35], "O61": [6.6, 10.17, 1.29], "O62": [7.81, 7.68, 1.19], "O63": [10.19, 8.93, 0.03], "O64": [8.92, 11.12, 4.55], "O66": [9.96, 3.01, 5.22], "O67": [4.33, 3.71, 10.47], "O69": [1.84, 8.74, 1.62], "O70": [2.86, 0.62, 2.32], "O71": [6.09, 2.23, 8.89], "O72": [5.36, 10.14, 8.71], "Zr74": [5.51, 8.03, 4.37], "Zr77": [2.31, 3.47, 10.2], "Zr78": [6.06, 2.61, 10.88], "Zr79": [9.41, 8.59, 8.34], "Zr80": [4.55, 10.55, 6.59], "Zr81": [8.44, 6.74, 3.05], "Zr84": [1.06, 1.61, 1.84], "Zr85": [8.05, 5.56, 9.01], "Zr87": [8.18, 9.58, 0.15], "Zr88": [8.61, 9.25, 5.31], "Zr89": [9.42, 3.71, 3.39], "Zr91": [6.18, 8.26, 8.28], "Zr92": [7.4, 0.55, 8.49], "Zr97": [10.66, 9.14, 2.17], "Zr98": [10.35, 5.3, 0.55], "Zr99": [10.7, 1.07, 4.78], "Zr100": [3.53, 0.28, 9.61], "Zr102": [1.12, 9.4, 11.08], "Zr103": [3.49, 7.42, 0.92], "Zr104": [0.66, -0.17, 7.92], "Zr106": [1.17, 5.89, 3.3], "Zr107": [3.74, 1.67, 3.9], "C108": [10.02, 3.16, 10.07]}}, {"charge": "−1", "unpaired_electrons": 1, "carriers": "some trapped elsewhere in the film", "formation_energy_in_r2scan_ev": 12.17, "correction_included_in_hse06_ev": 0.32, "bonds_of_the_added_C": "O at 1.25, O at 1.28, O at 1.30 Å", "atoms_with_most_spin": [{"atom": "Zr79", "spin": 0.42, "from_the_added_atom_angstrom": 5.6, "bonds": "O at 2.14, O at 2.16, O at 2.17, O at 2.19, O at 2.20, O at 2.23, O at 2.44 Å"}, {"atom": "Zr85", "spin": 0.24, "from_the_added_atom_angstrom": 3.3, "bonds": "O at 2.04, O at 2.10, O at 2.19, O at 2.20, O at 2.20, O at 2.26, O at 2.36, O at 2.38 Å"}], "other_minima": [{"uncorrected_energy_over_this_in_hse06_ev": 0.56, "unpaired_electrons": 1, "carriers": "on or beside the defect"}], "unpaired_electrons_tried_in_either_method": [1], "starts": {"HSE06": 3, "r²SCAN": 18}, "largest_force_ev_per_angstrom": 0.025, "relaxed_positions_of_atoms_that_moved_over_0.15_angstrom": {"O3": [8.48, 1.8, 7.44], "O7": [7.66, 9.16, 9.63], "O8": [1.03, 7.83, 3.87], "O9": [5.39, 8.77, 6.32], "O10": [7.42, 0.88, 10.63], "O13": [3.51, 9.63, 11.3], "O14": [4.58, 1.17, 11.18], "O15": [2.02, 7.49, 10.89], "O16": [0.14, 2.5, 9.54], "O17": [2.05, 2.66, 0.48], "O21": [0.47, 0.09, 0.85], "O22": [4.47, 6.99, 8.05], "O23": [7.46, 7.38, 4.85], "O24": [0.86, 10.4, 3.57], "O25": [3.82, 10.38, 4.7], "O26": [-0.16, 10.06, 6.19], "O27": [2.84, 10.32, 7.7], "O30": [9.58, -0.19, 8.73], "O31": [3.0, 2.1, 8.9], "O32": [1.72, 2.19, 4.32], "O34": [0.68, 1.6, 6.85], "O35": [5.27, 6.18, 5.34], "O36": [10.14, 5.78, 4.29], "O37": [10.24, 1.97, 2.86], "O38": [7.8, 9.58, 7.22], "O39": [2.73, 6.11, 2.12], "O40": [9.02, 10.45, 1.82], "O42": [6.81, 9.7, 4.16], "O44": [1.61, 10.87, 9.87], "O46": [9.78, 7.84, 6.39], "O47": [0.74, 5.03, 10.65], "O49": [0.58, 8.58, 9.05], "O52": [6.22, 4.79, 7.85], "O55": [10.57, 6.91, 1.82], "O56": [10.15, 6.46, 8.54], "O57": [10.04, 3.16, -0.13], "O58": [5.96, 0.97, 6.76], "O59": [9.32, 8.51, 3.56], "O60": [0.32, 4.19, 2.36], "O61": [6.58, 10.17, 1.29], "O62": [7.8, 7.7, 1.2], "O63": [10.17, 8.93, 0.04], "O64": [8.9, 11.15, 4.56], "O66": [9.97, 3.03, 5.23], "O67": [4.34, 3.72, 10.47], "O68": [3.43, 7.74, 4.84], "O69": [1.82, 8.74, 1.62], "O70": [2.85, 0.63, 2.32], "O71": [6.11, 2.25, 8.89], "O72": [5.27, 10.14, 8.7], "Zr74": [5.5, 8.07, 4.39], "Zr77": [2.32, 3.48, 10.2], "Zr78": [6.08, 2.62, 10.87], "Zr79": [9.34, 8.46, 8.39], "Zr80": [4.51, 10.57, 6.6], "Zr81": [8.43, 6.75, 3.06], "Zr84": [1.04, 1.62, 1.83], "Zr85": [8.1, 5.63, 9.01], "Zr87": [8.16, 9.59, 0.15], "Zr88": [8.65, 9.28, 5.35], "Zr89": [9.41, 3.73, 3.4], "Zr91": [6.16, 8.28, 8.28], "Zr92": [7.4, 0.53, 8.52], "Zr97": [10.65, 9.14, 2.18], "Zr98": [10.36, 5.31, 0.56], "Zr99": [10.69, 1.08, 4.77], "Zr100": [3.47, 0.28, 9.6], "Zr102": [1.1, 9.39, 11.08], "Zr103": [3.49, 7.42, 0.93], "Zr104": [0.54, -0.26, 7.93], "Zr106": [1.16, 5.9, 3.32], "C108": [10.03, 3.17, 10.08]}}, {"charge": "−2", "unpaired_electrons": 0, "carriers": "on or beside the defect", "lowest_of_the_charges_tried_at_fermi_levels": "above 4.30 eV", "formation_energy_in_r2scan_ev": 14.71, "correction_included_in_hse06_ev": 0.73, "bonds_of_the_added_C": "O at 1.27, O at 1.31, Zr at 2.43 Å", "other_minima": [{"uncorrected_energy_over_this_in_hse06_ev": 1.14, "unpaired_electrons": 0, "carriers": "some trapped elsewhere in the film"}], "unpaired_electrons_tried_in_either_method": [0, 2], "starts": {"HSE06": 2, "r²SCAN": 26}, "largest_force_ev_per_angstrom": 0.027, "relaxed_positions_of_atoms_that_moved_over_0.15_angstrom": {"O1": [0.73, 4.32, 7.1], "O3": [8.61, 1.9, 7.39], "O5": [4.38, 3.46, 3.6], "O6": [9.25, 4.03, 9.36], "O7": [8.0, 9.15, 9.56], "O9": [5.71, 8.83, 6.21], "O10": [8.13, 0.82, 10.72], "O12": [6.67, 4.64, 10.34], "O13": [3.64, 9.52, 11.36], "O14": [4.64, 1.17, 11.29], "O15": [2.01, 7.45, 10.97], "O16": [0.61, 2.37, 8.96], "O17": [1.83, 2.64, 0.28], "O21": [0.56, 0.04, 1.03], "O26": [-0.05, 10.15, 6.69], "O27": [2.97, 10.39, 7.78], "O30": [9.79, 0.06, 8.85], "O31": [3.38, 2.05, 8.83], "O32": [1.86, 2.36, 4.0], "O34": [0.93, 1.67, 6.55], "O38": [7.99, 9.73, 7.23], "O39": [2.79, 5.98, 2.1], "O44": [1.88, 10.98, 10.09], "O49": [0.8, 8.75, 9.15], "O53": [5.45, 0.97, 2.82], "O55": [10.48, 6.89, 1.91], "O56": [10.04, 6.85, 8.68], "O57": [9.33, 2.46, 0.16], "O58": [5.99, 0.98, 6.82], "O60": [0.17, 3.93, 2.08], "O61": [6.7, 10.19, 1.1], "O62": [7.83, 7.64, 1.19], "O63": [10.32, 8.86, 0.13], "O66": [9.93, 2.92, 5.21], "O67": [4.2, 3.87, 10.4], "O69": [1.88, 8.67, 1.73], "O70": [2.92, 0.63, 2.25], "O71": [6.27, 2.15, 9.05], "O72": [5.41, 10.09, 8.72], "Zr75": [2.07, 3.3, 5.87], "Zr78": [5.84, 2.83, 10.95], "Zr79": [9.79, 8.91, 8.13], "Zr80": [4.58, 10.52, 6.59], "Zr84": [1.1, 1.68, 1.9], "Zr87": [8.34, 9.32, 0.15], "Zr88": [8.25, 9.02, 5.32], "Zr92": [7.65, 0.65, 8.46], "Zr98": [10.01, 4.5, 0.02], "Zr100": [3.7, 0.26, 9.64], "Zr101": [10.0, 3.29, 7.58], "Zr102": [1.23, 9.45, 11.19], "Zr103": [3.49, 7.36, 0.96], "Zr104": [0.83, 0.37, 8.17], "Zr106": [1.06, 5.77, 3.04], "Zr107": [3.79, 1.6, 3.86], "C108": [8.11, 2.02, 11.23]}}]}